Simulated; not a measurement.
{"formula": "BaSr(SeO3)2", "space_group": "R-3", "property": "large polarons", "method": {"name": "r²SCAN, by Fröhlich's model and Feynman's solution of it, from the band masses, the Born charges and the vibrations at Γ", "program": "dft", "known_error": "In our tests on six simple semiconductors and halides, the electrons' coupling lay within 20% of the value that follows from measurements in five (listed by Devreese, arXiv:cond-mat/0004497) and was half of it in CuCl (whose measured phonon we took from memory), and holes, edges of d or f bands and compounds of Pb, Bi or Po weren't tested."}, "notes": ["Spin–orbit coupling is left out. Where an edge is made of the levels of Se, other than s levels, it can change that carrier's mass severalfold, and the other values change with the mass.", "Masses are in electron masses, at the polar phonons' energy from each band edge, and α is the Fröhlich coupling. The model leaves out short-range forces, which can trap a carrier whatever its α.", "Here k is in the reciprocal vectors of the cell that is given.", "The remaining notes are on the crystal's structure and ground state.", "The gap in r²SCAN is typically 20 to 30% too narrow, by our tests."], "caution": "Some of these results are doubtful; see the notes after them.", "values": {"electron_frohlich_coupling": 7.9, "electron_polaron_binding_meV": null, "electron_polaron_mass_m_e": null, "hole_frohlich_coupling": 8.59, "hole_polaron_binding_meV": null, "hole_polaron_mass_m_e": null, "mean_longitudinal_polar_phonon_meV": 33}, "structure": {"cell": {"a": 5.862, "c": 18.12}, "sites": [["Ba", "3a", 0, 0, 0], ["Sr", "3b", 0, 0, 0.5], ["Se", "6c", 0, 0, 0.2084], ["O", "18f", 0.034, 0.2795, 0.2475]], "relaxed_in": "r²SCAN", "starting_structure": "a calculated one from the Alexandria database"}, "ground_state": {"method": "r²SCAN", "program": "dft", "energy_above_hull_meV_per_atom": 95, "magnetic_order": "none"}, "notes_on_the_results": {"notes": ["ε∞ is 3.02 and ε₀ is 10.5, and 1/ε∞ − 1/ε₀, as a mean over directions, is 0.237. The longitudinal polar modes that screen most lie between 12 and 100 meV. One mean stands for them only roughly.", "Electrons, at a point near k = (0.54, −0.29, 0.91): the conductivity mass is 2.1, and α uses ⟨√m⟩² = 2.3. Summed over the polar modes, α is 7.90, and with a mean phonon of 33 meV the length √(ħ/2mω) is 7.2 Å. The polaron is bound by 311 meV, and its mass is 89. By direction and band, the masses run from about 1.5 to 5.2 or more, so one mass stands for them only roughly. The polaron's binding and mass count as no value, since so strongly coupled a carrier may well trap itself and hop, which a large polaron's model doesn't describe.", "Holes, at the zone-boundary point k = (0, 0, 1.5): the conductivity mass is 2.4, and α uses ⟨√m⟩² = 2.9. Summed over the polar modes, α is 8.59, and with a mean phonon of 34 meV the length √(ħ/2mω) is 6.2 Å. The polaron is bound by 367 meV, and its mass is 590. With the band's anisotropy, the coupling is taken to add to the polaron's mass as α = 11.72 would in a round band. By direction and band, the masses run from about 1.0 to 5.8 or more, so one mass stands for them only roughly. The polaron's binding and mass count as no value, since so strongly coupled a carrier may well trap itself and hop, which a large polaron's model doesn't describe."]}, "run_times": {"this_property": ["r²SCAN DFPT Γ-point phonons, permittivity and Born charges with their ground state (10 atoms, 4×4×4 k-mesh, further k-points of its own for the field's response): 18 s on 16 vCPUs (Intel Xeon).", "r²SCAN single point with band energies (10 atoms, 4×4×4 k-mesh, bands at 393 k-points): 11 s on 16 vCPUs (Intel Xeon).", "r²SCAN single point with band energies (10 atoms, 4×4×4 k-mesh, bands at 77 k-points): 18 s on 4 vCPUs (Intel Xeon).", "Together these used 8.9 vCPU-minutes."]}}